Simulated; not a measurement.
{"formula": "ZnTiO3", "space_group": "R3c", "property": "point defect", "of": {"defect": "Al on Zn's site"}, "method": {"name": "HSE06 supercell at one k-point, with the atoms held where r²SCAN left them after a search in PBEsol, and corrected for its size", "program": "VASP 6.6.1, with our DFT code for the band gap and the permittivities, and pydefect 0.10.1 for the correction", "known_error": "Twenty donors' levels were 0.13 eV from measured ones on average, but the eight deeper than 0.1 eV were 0.3 off and the worst 1.2."}, "notes": ["Charges from +1 to −1 were calculated, in a supercell of 80 atoms whose images lie 10.2 Å apart. There, at one mean-value k-point, away from Γ, VASP relaxed eight defect structures with PBEsol, and then, with r²SCAN, the best at each charge that the defect held. A relaxation stops, often at its first step in the second functional, once it is predicted to gain under 4 meV more in the first or 8 meV in the second, and that gain is counted. One that runs out of steps may have up to 50 meV left. The size correction (after Kumagai and Oba) uses a static permittivity of 28 to 37 by axis.", "Only the nearest neighbours are listed, so longer bonds may be left out.", "In such a compound of Ti, HSE06's gap may be too wide as well as too narrow, and the levels' depths err with it.", "The remaining notes are on the crystal's structure and ground state.", "A real form can lie above another if it is made at high pressure or temperature. DFT can also misrank two forms, as r²SCAN puts rutile above anatase, and hcp Co above bcc.", "In a wide-gap oxide of Ti, V, Nb, Ta, Mo or W, the gap in r²SCAN is typically 0 to 15% below the measured edge of absorption, by our tests."], "caution": "Some of these results are doubtful; see the notes after them.", "structure": {"cell": {"a": 5.083, "c": 13.752}, "sites": [["Zn", "6a", 0, 0, 0], ["Ti", "6a", 0, 0, 0.2204], ["O", "18b", 0.0429, 0.3434, 0.2829]], "relaxed_in": "r²SCAN", "starting_structure": "a calculated one from the Materials Project"}, "values": {"host_band_gap_eV": 4.57, "stable_charges": [1, 0], "further_charges_may_be_stable": true, "transition_levels": [{"charges": "+1/0", "above_valence_band_eV": 3.65, "below_conduction_band_eV": 0.92}]}, "ground_state": {"method": "r²SCAN", "program": "our DFT code", "energy_above_hull_meV_per_atom": 35, "magnetic_order": "none"}, "notes_on_the_results": {"notes": ["VASP then ran HSE06 on two of the defect's structures and on the perfect cell, with the atoms held. Those are the states that were stable in r²SCAN or might become so, and the hybrid hasn't tested any other charge. The valence-band top is the perfect cell's highest level, moved by r²SCAN's step from its k-point to the true top, and the gap of 4.6 eV is HSE06's by our DFT code.", "As the Fermi level rises through the gap, the defect's charge goes from +1 to 0. (+1/0) lies 3.65 eV above the valence-band top and 0.92 eV below the conduction-band bottom. No negative state was found to be stable in the gap (but no starting structure put a second electron into the first one's distortion).", "Counting from the valence-band top, the study from r²SCAN's energies, in the same gap, has (+1/0) at 3.81 eV. That study's energy at a charge of 0 isn't plain r²SCAN's, whose self-interaction tends to spread a carrier. The trapped electron's energy is taken from its orbital, as calculated in the same structure without that carrier.", "At a charge of +1, it has 6 O at 1.90 to 1.98 Å, where Zn had 6 O at 2.01 to 2.24 Å. At a charge of 0, with one unpaired electron and 86% of the atoms' spin on one Ti, it has 6 O at 1.89 to 1.98 Å, where Zn had 6 O at 2.01 to 2.24 Å.", "With self-interaction taken out, the study in r²SCAN traps an electron 0.76 eV from the conduction-band bottom, at a charge of 0. Methods can differ by half an eV or more on such a carrier, even on one structure.", "At a charge of −1 the extra electrons spread widely from each of the search's usual starting structures that settled in PBEsol, whose conduction band lies too low. A DX centre isn't ruled out.", "The remaining notes are on the crystal's structure and ground state.", "Another structure of this formula, one from the Materials Project in space group R-3, lies 26 meV per atom below the crystal."]}, "run_times": {"this_property": ["Our DFT code, r²SCAN single point (10 atoms, 108 k-points): 6 s on 4 vCPUs (Intel Xeon 6975P-C).", "Our DFT code, HSE06 single point with band energies (10 atoms, 4×4×4 k-mesh, bands at 2 k-points): 19 s on 16 vCPUs (AMD EPYC).", "Our DFT code, r²SCAN single point with band energies (10 atoms, 6×6×6 k-mesh, bands at 4 k-points): 11 s on 4 vCPUs (AMD EPYC).", "Our DFT code, r²SCAN DFPT Γ-point phonons, permittivity and Born charges with their ground state (10 atoms, 108 k-points, further k-points of its own for the field's response): 24 s on 4 vCPUs (AMD EPYC 9R45).", "pydefect, finite-size charge corrections, 15 runs: 2 to 3 s each on 4 vCPUs, summing to 34 s.", "Its runs, timed or not, include those on the perfect crystal, and the semilocal search for the defect's structures."]}}